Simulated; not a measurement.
{"formula": "YFe2GeC", "space_group": "Cmcm", "property": "electric field gradients and quadrupole couplings", "method": {"name": "r²SCAN", "program": "dft", "known_error": "In our tests on 74 crystals, none a known magnet or with a U, 83 quadrupole couplings lay typically 10% from the measured ones, but small ones can be far off, and in four salts with nearly degenerate d orbitals Fe's Mössbauer splittings were mostly 1.6 to 3 times too large."}, "notes": ["The gradients are for atoms at rest. Vzz is the tensor's principal value of largest size. A coupling is the size of eQVzz/h, for the isotope's tabulated quadrupole moment Q (Stone, IAEA, INDC(NDS)-0833, 2021).", "The gradients are those of the magnetic state, whose order, uneven filling of the orbitals or slight distortion can give a site a gradient or an asymmetry that the structure's symmetry forbids. Where it makes a site's atoms differ, the largest is given. An NQR line leaves out the hyperfine field of that order, which would split it.", "The remaining notes are on the crystal's structure and ground state.", "r²SCAN puts the magnetic metals Cr, Fe and Co too low in energy beside many of their compounds, so one that has been made can seem unstable, most of all where that element is among its competing phases.", "r²SCAN can give a metal moments that are too large, or that the real one lacks, and can choose the wrong order."], "caution": "Some of these results are doubtful; see the notes after them.", "values": {"sites": {"Y": {"Vzz_1e21_V_per_m2": 5.64, "asymmetry": 0.09}, "Fe": {"Vzz_1e21_V_per_m2": -3.6, "asymmetry": 0.75}, "Ge": {"Vzz_1e21_V_per_m2": 4.7, "asymmetry": 0.85, "Vzz_axis": "along b", "isotope": "73Ge", "quadrupole_coupling_size_MHz": 22.3, "highest_NQR_line_MHz": 3.49}, "C": {"Vzz_1e21_V_per_m2": -2.37, "asymmetry": 0.23}}}, "structure": {"cell": {"a": 3.629, "b": 10.86, "c": 7.202}, "sites": [["Y", "4c", 0, 0.4609, 0.25], ["Fe", "8f", 0, 0.1637, 0.0523], ["Ge", "4c", 0, 0.7349, 0.25], ["C", "4a", 0, 0, 0]], "relaxed_in": "r²SCAN", "starting_structure": "a calculated one from the Alexandria database"}, "ground_state": {"method": "r²SCAN", "program": "dft", "energy_above_hull_meV_per_atom": 33, "magnetic_order": "antiferromagnetic"}, "notes_on_the_results": {"notes": ["By Löwdin's projections, Ge's p orbital along the axis of Vzz holds 1.05 electrons, and the two across it 1.13 each on average. These counts move charge from anions to cations, so they compare only between sites with like neighbours, and to about 0.03 electron. In our tests an imbalance of under 0.2 electron followed the gradient poorly.", "At Y, Fe and C, a coarser mesh of k-points may change the gradient by up to a quarter, or by 0.04 × 10²¹ V/m² where it is small.", "Where the asymmetry is near 1, Vzz's sign and axis say little."]}, "run_times": {"this_property": ["r²SCAN single point with electric field gradients, 2 runs (20 atoms, spin-polarised): 58 s (300 k-points) and 2.2 min (700 k-points) on 16 vCPUs (AMD EPYC).", "r²SCAN single point (20 atoms, 300 k-points, spin-polarised): 72 s on 16 vCPUs (AMD EPYC).", "Together these used 70 vCPU-minutes."]}}